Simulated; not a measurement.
{"formula": "MnP2O7", "space_group": "P2_1/c", "property": "refractive index and optical absorption", "method": {"name": "r²SCAN+U by independent particles, moved to HSE06's gap, without excitons, local fields, phonons or spin–orbit coupling", "program": "dft", "known_error": "We have no test on magnets, and in our tests on 54 other crystals with direct gaps over 1.2 eV, it missed the refractive index measured below the gap by 3% on average."}, "notes": ["In a magnet one shift for all transitions is crude, and those within an ion's own shell, which colour many such crystals, are missing.", "The onsets share the error of HSE06's gap. In our tests on 44 magnetic insulators of 3d metals, HSE06 missed the measured gap, mostly an edge of absorption, by 0.7 eV on average, and was usually too wide.", "The remaining notes are on the crystal's structure and ground state.", "In our tests on oxides, the gap in r²SCAN with a U missed measured ones by 0.5 eV on average, and was about as often too wide as too narrow.", "r²SCAN+U can choose the wrong magnetic order, or give one to a crystal that really has none."], "values": {"refractive_index_at_long_wavelengths": 1.93, "electronic_permittivity": 3.71, "refractive_index_at_589_nm": 2.0, "refractive_index_at_589_nm_by_polarisation": {"along b": 1.99, "at 60° from a": 2.0, "at 29° from c": 2.02}, "birefringence_at_long_wavelengths": 0.026, "birefringence_at_589_nm": 0.031, "abbe_number": 15, "onset_of_direct_absorption_at_1_per_μm_eV": 3.7, "onset_above_band_gap_eV": 0.0, "onset_of_direct_absorption_at_10_per_μm_eV": 3.84, "direct_absorption_at_589_nm_per_μm": 0, "efficiency_of_an_ideal_solar_cell_0.5_μm_thick_by_direct_absorption_percent": 0.5}, "structure": {"cell": {"a": 4.801, "b": 12.35, "c": 9.007, "beta": 120.79}, "sites": [["Mn", "4e", 0.1236, 0.1491, 0.3416], ["P", "4e", 0.2767, 0.6953, 0.5607], ["P", "4e", 0.3883, 0.0186, 0.6967], ["O", "4e", 0.0218, 0.1878, 0.1184], ["O", "4e", 0.1708, 0.533, 0.2554], ["O", "4e", 0.2066, 0.7391, 0.1808], ["O", "4e", 0.2105, 0.1076, 0.5643], ["O", "4e", 0.3326, 0.5737, 0.6325], ["O", "4e", 0.4153, 0.2307, 0.9336], ["O", "4e", 0.4631, 0.0629, 0.3666]], "relaxed_in": "r²SCAN+U (U = 1.7 eV on Mn)", "starting_structure": "a calculated one from the Materials Project"}, "ground_state": {"method": "r²SCAN+U", "program": "dft", "energy_above_hull_meV_per_atom": 0, "magnetic_order": "antiferromagnetic"}, "notes_on_the_results": {"notes": ["Every transition is moved up by 1.26 eV, which makes the least direct gap 3.70 eV, as in HSE06. That is also its band gap.", "The transition across r²SCAN+U's least direct gap is weak: its Kane energy 2|p|²/m is 0.05 eV, as a mean over polarisations. The first transition at that point whose mean Kane energy is 1 eV or more lies 1.36 eV higher.", "The polarisations' onsets lie close together: their spread, from where one reaches 1 per μm to where all do, is 0.05 eV.", "Up to 11 eV, the mean ε₂, smoothed by 0.1 eV, has peaks of 3.3 at 4.1 eV, 4.7 at 4.9 eV, 0.80 at 8.4 eV and 1.3 at 9.1 eV."]}, "run_times": {"this_property": ["HSE06 single point with band energies (80 atoms, 6 k-points, bands at 9 k-points, spin-polarised): 1.7 min on 32 vCPUs (AMD EPYC).", "r²SCAN+U single point with independent-particle optics (80 atoms, 48 k-points, 518 bands, k·p interpolation between the k-points, spin-polarised): 6.9 min on 16 vCPUs (AMD EPYC).", "r²SCAN+U single point with independent-particle optics (80 atoms, 48 k-points, 1 k-point for the optics, 147 empty bands, spin-polarised): 3.3 min on 16 vCPUs (AMD EPYC).", "Together these used 3.6 vCPU-hours."]}}